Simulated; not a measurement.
{"formula": "Au3ScO6", "space_group": "P-1", "property": "point defect", "of": {"defect": "Cr on Sc's site"}, "method": {"name": "HSE06 supercell at one k-point, with the atoms held where r²SCAN left them after a search in PBEsol, and corrected for its size", "program": "VASP 6.6.1, with our DFT code for the band gap and the permittivities, and pydefect 0.10.1 for the correction", "known_error": "Twelve levels of V to Ni in five semiconductors, none an oxide or halide, lay 0.2 eV too near the valence band on average and up to 0.75."}, "notes": ["Charges from +3 to −1 were calculated, in a supercell of 60 atoms whose images lie 9.6 Å apart. There, at one mean-value k-point, away from Γ, VASP relaxed 27 defect structures with PBEsol, and then, with r²SCAN, the best at each charge that the defect held. A relaxation stops, often at its first step in the second functional, once it is predicted to gain under 4 meV more in the first or 8 meV in the second, and that gain is counted. One that runs out of steps may have up to 50 meV left. The size correction (after Kumagai and Oba) uses a static permittivity of 9.4 to 12.9 by axis.", "Where Cr has a partly filled d or f shell, its levels are less sure, since its structures and spins come from semilocal functionals, and a hybrid too can misplace such a shell.", "Only the nearest neighbours are listed, so longer bonds may be left out.", "The remaining notes are on the crystal's structure and ground state.", "In our tests on compounds of Rh, Ir, Pd, Pt or Au with oxygen or a halogen, the gap in r²SCAN was typically 30 to 50% narrower than HSE06's, which may itself be too wide."], "caution": "Some of these results are doubtful; see the notes after them.", "values": {"host_band_gap_eV": 2.54, "stable_charges": [1, 0], "transition_levels": [{"charges": "+1/0", "above_valence_band_eV": 0.33, "below_conduction_band_eV": 2.21}]}, "structure": {"cell": {"a": 4.367, "b": 5.727, "c": 5.832, "alpha": 67.9, "beta": 87.1, "gamma": 90.82}, "sites": [["Au", "1a", 0, 0, 0], ["Au", "1e", 0.5, 0.5, 0], ["Au", "1f", 0.5, 0, 0.5], ["Sc", "1g", 0, 0.5, 0.5], ["O", "2i", 0.1793, 0.1435, 0.6517], ["O", "2i", 0.2393, 0.6884, 0.154], ["O", "2i", 0.3172, 0.6549, 0.6745]], "relaxed_in": "r²SCAN", "starting_structure": "a guess, made by putting other elements into another crystal's structure, and relaxing or resizing it with learned potentials"}, "ground_state": {"method": "r²SCAN", "program": "our DFT code", "energy_above_hull_meV_per_atom": 0, "magnetic_order": "none"}, "notes_on_the_results": {"notes": ["VASP then ran HSE06 on four of the defect's structures and on the perfect cell, with the atoms held. Those are the states that were stable in r²SCAN or might become so, with any other spin that lay lowest in PBEsol but that neither of the two could hold, and the hybrid hasn't tested any other charge. The valence-band top is the perfect cell's highest level, moved by r²SCAN's step from its k-point to the true top, and the gap of 2.5 eV is HSE06's by our DFT code. These values leave out spin–orbit coupling, which narrows the ground state's gap by 0.02 eV.", "As the Fermi level rises through the gap, the defect's charge goes from +1 to 0. (+1/0) lies 0.33 eV above the valence-band top and 2.21 eV below the conduction-band bottom. No negative state was found to be stable in the gap.", "Counting from the valence-band top, the study from r²SCAN's energies, in the same gap, has (+1/0) at 0.90 eV.", "At a charge of +1, with two unpaired electrons and 89% of the atoms' spin on one Cr, it has 6 O at 1.93 to 1.99 Å, where Sc had 6 O at 2.08 to 2.13 Å. At a charge of 0, with three unpaired electrons and 97% of the atoms' spin on one Cr, it has 6 O at 2.00 Å, where Sc had 6 O at 2.08 to 2.13 Å.", "In HSE06 some of the charge is in a band at a charge of +3 and +2, so those are left out.", "HSE06 often makes so wide a gap too narrow, by a few tenths of an eV or, in the widest, by over 2 eV, so levels may lie further from one edge or both than is given, and one just inside the true gap may be missed."]}, "run_times": {"this_property": ["Our DFT code, r²SCAN single point (10 atoms, 72 k-points): 9 s on 4 vCPUs (AMD EPYC).", "Our DFT code, HSE06 single point with band energies (10 atoms, 120 k-points, bands at 4 k-points): 76 s on 16 vCPUs (AMD EPYC).", "Our DFT code, r²SCAN single point with band energies (10 atoms, 140 k-points, bands at 4 k-points): 14 s on 4 vCPUs (AMD EPYC).", "Our DFT code, r²SCAN DFPT Γ-point phonons, permittivity and Born charges with their ground state (10 atoms, 180 k-points, further k-points of its own for the field's response): 63 s on 16 vCPUs (AMD EPYC).", "pydefect, finite-size charge corrections, 31 runs: 1 to 2 s each on 4 vCPUs (AMD EPYC), summing to 61 s.", "Its runs, timed or not, include those on the perfect crystal, and the semilocal search for the defect's structures."]}}